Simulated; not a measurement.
{"fragment": "AlCpCl2", "formula": "AlC5H5Cl2", "abbreviations": {"Cp": "cyclopentadienyl, C5H5"}, "face": "NiAl(110)", "about": "Part of a network of reactions for the thermal atomic layer deposition of NiAl on itself. The slab was cut from the crystal at rev-vdW-DF2's lattice (a = 2.881 Å), and is 6.2 Å thick, with its lowest 50% of atoms held and Al and Ni outermost. In rev-vdW-DF2 it had the lowest surface energy of 8 endings of 5 low-index faces that aren't polar, each in its smallest cell, at chemical potentials midway between those of the film's equilibria with its two neighbouring solids. In rev-vdW-DF2's tests of this slab with Cl, CO and an adatom, a finer k-mesh than the energies' moved an energy of adsorption by up to 0.02 eV (1.2%), a wider cell (where the site was the same) by 0.01 eV (1.1%), and more held layers by 0.04 eV (2.9%), where the percentages are of those energies' mean size.", "method": "Plane-wave PAW DFT. rev-vdW-DF2 made the structures and vibrations, from starts that learned potentials proposed, and r²SCAN+rVV10, optB88-vdW and RPBE are single points on those structures. optB88-vdW is close kin to rev-vdW-DF2, so their agreement shows little, and RPBE has no dispersion, so it binds large fragments too weakly. A star marks what is adsorbed. Each fragment is alone in its cell on a clean face, where a film that grows is crowded and rough. Energies are electronic, with no zero-point energy unless they say so. The slab is Al32Ni32, with its lowest 32 atoms held, in a cell of 0.94 nm² by 25 Å, with a dipole correction. Its k-mesh is 2×2 shifted for structures and 3×3 for energies, which are extrapolated from a Gaussian smearing of 0.2 eV. Each energy had a search for lower electronic states. rev-vdW-DF2's also tested for a magnet, and the other methods have spin only where it found one. Free molecules and solids were relaxed in rev-vdW-DF2 too, in cells and meshes of their own, and each method has one cutoff for them and the slab. Atoms count as bonded within 1.22 times the sum of their covalent radii plus 0.1 Å, and hollows of different stacking aren't told apart. Wavenumbers are with the slab held still, so by the reduced mass the stretch of a bond to one of its atoms is too low, by up to about half where that atom is much the lighter.", "search": "The learned potential PET-MAD relaxed 112 starts, which were made by docking it at random sites. It then tried 96 changes to the lowest. Another learned potential relaxed 144 more starts. DFT relaxed 5 of the proposed structures.", "known_errors": ["Against 9 binding energies of H, O and small molecules on Ru, Rh and Ir, derived from measurements, the mean absolute error was 0.33 eV (29% of the mean size) in rev-vdW-DF2, 0.49 (43%) in r²SCAN+rVV10, 0.33 (29%) in optB88-vdW and 0.29 (25%) in RPBE. In rev-vdW-DF2, all of them were too strong. RPBE's error is mostly that of NH₃ and two alkanes, which it binds too weakly or not at all. In rev-vdW-DF2, 7 differences between them of over 0.2 eV (0.61 on average) were 25% off, and 100% had the right sign. So rev-vdW-DF2 missed our pass mark (0.2 eV and 25%, with differences under 50% off and 85% right in sign). Trends between faces are barely tested. No measured case had a halogen, a precursor or a large ligand, or was on Mo or a compound.", "In all 26 whole reactions that were checked against tabulated enthalpies (of metal halides, carbonyls and RuO₄), all four methods put the way from the gaseous precursor to the film too far uphill, by a mean 1.6 to 1.9 eV a molecule (47% to 57% of the mean size). Their spread doesn't show this error, and how it's shared among the steps is unknown.", "A random 75 early fragments were searched again, about three times as hard and from another seed. In rev-vdW-DF2 that found a state over 0.1 eV lower (3% of a mean formation energy) in 6 of them, by at most 0.8 eV. The larger ones among them had had about 50 to 65 starts on PET-MAD, where later ones have 112."], "first_starts_that_became_something_else_on_PET-MAD": {"AlCpCl* + Cl*": 30, "Al(Cp)* + 2 Cl*": 3, "Al([CH]1[CH][CH]2[CH][CH]12)Cl2*": 1, "Al(CHCHCHCHCH)Cl2*": 1}, "adsorption_energy_eV": {"reaction": "AlCpCl2(g) → AlCpCl2*", "rev-vdW-DF2": -1.67, "r²SCAN+rVV10": -1.69, "optB88-vdW": -1.77, "RPBE": -0.31, "range": "1.46 eV, 107% of their mean size (0.10 eV without RPBE)", "signs": "agree"}, "formation_energy_eV": {"reaction": "Al(solid) + 5 CH4(g) + 2 HCl(g) → AlCpCl2* + 8.5 H2(g)", "rev-vdW-DF2": 1.99, "r²SCAN+rVV10": 2.52, "optB88-vdW": 1.65, "RPBE": 4.12, "range": "2.47 eV, 96% of their mean size (0.87 eV without RPBE)", "signs": "agree"}, "desorption": {"about": "Whole, by detailed balance with an ideal gas, assuming that every collision sticks with no barrier, on 15 sites a nm². It may react sooner. The adsorbate's atoms vibrate harmonically on a rigid slab, with imaginary modes and those under 50 cm⁻¹ raised to that, which understates the entropy of what is loosely bound.", "°C": [200, 300, 400], "rev-vdW-DF2_zero_point_change_on_adsorbing_eV": -0.02, "free_energy_of_adsorption_at_10_Pa_eV": {"rev-vdW-DF2": [-0.36, -0.1, 0.17], "r²SCAN+rVV10": [-0.39, -0.12, 0.14], "optB88-vdW": [-0.47, -0.2, 0.06]}, "log10_rate_constant_per_s": {"rev-vdW-DF2": [0.0, 2.9, 5.0], "r²SCAN+rVV10": [-0.3, 2.7, 4.8], "optB88-vdW": [-1.2, 2.0, 4.2], "range": [1.2, 0.9, 0.8]}, "unbound_at_this_structure_or_too_weakly_bound_for_a_rate_in": ["RPBE"]}, "in_rev-vdW-DF2": {"bonded": "Al to 2 Al and 1 Ni; Cl to 1 Al (×2)", "bonds_to_the_slab_Å": {"Al1–Ni(s)": [2.31], "Al1–Al(s)": [3.02, 3.02], "Cl12–Al(s)": [2.5], "Cl13–Al(s)": [2.51]}, "own_bonds_Å": {"C2–C4": 1.39, "C4–C6": 1.44, "C6–C8": 1.39, "Al1–C10": 2.04, "C2–C10": 1.46, "C8–C10": 1.46, "Al1–Cl12": 2.3, "Al1–Cl13": 2.3}, "bader_charge_e": -0.25, "bader_charges_e": {"Al1": 2.09, "C2": -0.09, "C4": -0.09, "C6": -0.08, "C8": -0.09, "C10": -0.54, "Cl12": -0.85, "Cl13": -0.85}, "work_function_eV": {"clean": 4.89, "with_it": 4.72}, "d_band_centre_of_the_bonded_atoms_when_clean_eV": -1.53, "largest_move_of_a_slab_atom_Å": 0.11, "wavenumbers_cm-1": "31 54 56 67 86 106 117 124 140 157 182 217 321 329 425 586 649 724 754 777 817 821 868 889 967 981 1038 1061 1103 1229 1298 1375 1401 1471 3031 3109 3117 3127 3134", "poses_and_their_eV_above_it_on_the_structures_mesh": [["Al to 2 Al and 1 Ni; Cl to 1 Al (×2)", 0.0], ["Al to 2 Al and 1 Ni; Cl to 1 Al (×2)", 0.03], ["Al to 2 Al and 2 Ni; C to 1 Al and 1 Ni (×2); C to 1 Ni (×2); C to 1 Al", 0.22]], "structure_Å": "Al1 0.00 0.00 2.11; C2 -2.40 0.24 3.42; H3 -2.74 -0.79 3.57; C4 -3.15 1.30 2.96; H5 -4.20 1.26 2.67; C6 -2.34 2.48 2.97; H7 -2.67 3.48 2.69; C8 -1.08 2.15 3.43; H9 -0.24 2.84 3.59; C10 -1.05 0.72 3.70; H11 -0.44 0.30 4.51; Cl12 0.25 -2.24 2.59; Cl13 2.18 0.54 2.59; Al(s) 0.56 -2.19 0.10; Al(s) 2.25 0.21 0.10; Ni(s) -0.29 0.20 -0.18"}, "run_times": ["a search for a fragment's poses with the learned potential PET-MAD (77 atoms): 666 s on 16 vCPUs (AMD EPYC).", "relaxations with a learned potential, and not DFT (77 atoms): 10 s on one shared H100.", "rev-vdW-DF2 relaxation of a slab, 6 runs (64 to 77 atoms): 23 to 355 s each on 16 vCPUs (AMD EPYC).", "rev-vdW-DF2 single point on a slab, with a search for lower electronic states, 3 runs (64 to 77 atoms): 12 to 234 s each on 16 vCPUs (AMD EPYC).", "r²SCAN+rVV10 single point on a slab, with a search for lower electronic states, 2 runs (64 to 77 atoms): 68 to 145 s each on 16 vCPUs (AMD EPYC).", "optB88-vdW single point on a slab, with a search for lower electronic states, 2 runs (64 to 77 atoms): 25 to 49 s each on 16 vCPUs (AMD EPYC).", "RPBE single point on a slab, with a search for lower electronic states, 2 runs (64 to 77 atoms): 17 to 43 s each on 16 vCPUs (AMD EPYC).", "rev-vdW-DF2 force constants of an adsorbate by finite differences in the DFT code, 3 runs (77 atoms): 311 to 372 s each on 16 vCPUs (AMD EPYC)."]}